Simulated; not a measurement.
{"formula": "Na2Fe2OSe2", "space_group": "I4/mmm", "property": "band gap", "method": {"name": "HSE06, without phonons or spin–orbit coupling", "program": "dft", "known_error": "In our tests on 44 magnetic insulators of 3d metals, HSE06 missed the measured gap, mostly an edge of absorption, by 0.7 eV on average, and was usually too wide."}, "notes": ["Whether the gap is direct is judged in the zone of the magnetic cell, which is 4 times as large as the crystal's primitive cell and folds its bands.", "HSE06 can hold up moments and open a false gap in a compound that is really a metal, as many with one d electron or a mixed valence are.", "Excitations within a partly filled d shell can absorb light far below this gap.", "The remaining notes are on the crystal's structure and ground state.", "r²SCAN can choose the wrong magnetic order, or give one to a crystal that really has none.", "r²SCAN puts the magnetic metals Cr, Fe and Co too low in energy beside many of their compounds, so this crystal's energy above the hull may be too high."], "structure": {"cell": {"a": 4.082, "c": 14.649}, "sites": [["Na", "4e", 0, 0, 0.1717], ["Fe", "4c", 0, 0.5, 0], ["O", "2a", 0, 0, 0], ["Se", "4e", 0, 0, 0.376]], "relaxed_in": "r²SCAN", "starting_structure": "a calculated one from the Open Quantum Materials Database"}, "values": {"band_gap_eV": 2.61, "gap_type": "indirect", "least_direct_gap_eV": 2.85}, "ground_state": {"method": "r²SCAN", "program": "dft", "energy_above_hull_meV_per_atom": 59, "band_gap_eV": 0.56, "magnetic_order": "antiferromagnetic"}, "run_times": {"this_property": ["HSE06 single point with band energies (28 atoms, 18 k-points, bands at 5 k-points, spin-polarised): 1.7 min on 32 vCPUs (AMD EPYC)."]}}